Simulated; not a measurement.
{"formula": "YbPd2Si2", "space_group": "I4/mmm", "property": "orbital make-up of the electronic states", "method": {"name": "r²SCAN, with Löwdin's projections of the states", "program": "our DFT code", "known_error": "In our tests on 61 crystals, our DFT code and VASP agreed within 0.05 eV on a centre and 1 point on a share nine times in ten, but another choice of orbitals often changes a share by 10 to 60% of itself, and typically moves a centre by 0.1 eV, or by 0.3 for an early metal's d and 0.7 for a metal's p."}, "notes": ["Our DFT code projects the states on free atoms' orbitals, made orthogonal by Löwdin's method, and our own script averages over energy, so counts and shares are approximate.", "A shell's centre is the mean energy of the middle 80% of its filled states, over all its element's atoms, and its marks are the means around their 10% and 90% points. Its count includes its share of the bonds, so a formally empty shell has one too.", "Energies are from the Fermi level, and states are counted down to −12 eV, or −17 for Yb 5d and Si 3p. A shell may have gaps between its marks, so its centre is a mean and needn't be a level. Weight in a distant band can pull a mark far out, and the centre too.", "Densities of states are of both spins, and are converged to about 5%, except beside narrow peaks and in dips. Those at the Fermi level are averaged over about 0.1 eV, so beside a steep edge they take in its tail.", "The rest of the states lies in shells that aren't named, such as most elements' outer s, or in no orbital, as between the atoms. Most metals' empty p shells aren't projected on, so their neighbours' counts and shares take in part of that weight.", "The d shell of Yb is wide enough to take in part of the neighbours' states, so its weight in the filled states and at the Fermi level can be too high.", "These states are calculated without spin–orbit coupling, which would split Yb 4f.", "The remaining notes are on the crystal's structure and ground state.", "r²SCAN binds trivalent Yb too weakly, by about 0.6 eV for each Yb atom beyond its usual error, and divalent YbCl₂ by 0.4, in our tests against measurement. It also puts Yb's filled 4f levels too high, which narrows the gap of a compound of divalent Yb or closes it."], "caution": "The crystal's structure or ground state is in some doubt; see the notes after the results.", "structure": {"cell": {"a": 4.141, "c": 9.893}, "sites": [["Yb", "2a", 0, 0, 0], ["Pd", "4d", 0, 0.5, 0.25], ["Si", "4e", 0, 0, 0.3822]], "relaxed_in": "r²SCAN", "starting_structure": "a calculated one from the Materials Project"}, "values": {"filled_shells": {"Yb 5d": {"electrons_per_atom": 1.9, "centre_eV": -3.85, "lower_mark_eV": -9.5, "upper_mark_eV": -0.3}, "Yb 4f": {"electrons_per_atom": 13.7, "centre_eV": -0.55, "lower_mark_eV": -0.8, "upper_mark_eV": -0.2}, "Pd 4d": {"electrons_per_atom": 9.2, "centre_eV": -3.96, "lower_mark_eV": -5.7, "upper_mark_eV": -2.0}, "Si 3p": {"electrons_per_atom": 2.9, "centre_eV": -3.63, "lower_mark_eV": -6.6, "upper_mark_eV": -0.6}}, "states_at_the_fermi_level_per_eV_per_atom": 0.97, "mean_states_per_eV_per_atom_in_ranges_from_the_fermi_level": {"−1.5 to 0 eV": 2.29, "−0.3 to 0 eV": 1.79, "0 to 0.3 eV": 0.59, "0 to 1.5 eV": 0.37}, "shares_at_the_fermi_level_percent": {"Yb 4f": 55, "Si 3p": 16, "Pd 4d": 14, "Yb 5d": 10, "the rest": 5}, "states_at_the_fermi_level_per_eV_per_atom_of_its_element": {"Yb 5d": 0.48, "Yb 4f": 2.69, "Pd 4d": 0.34, "Si 3p": 0.38}}, "ground_state": {"method": "r²SCAN", "program": "our DFT code", "energy_above_hull_meV_per_atom": 0, "magnetic_order": "ferromagnetic", "kind_of_order_is_decided_in_this_method": false}, "notes_on_the_results": {"notes": ["Within 1.5 eV of the Fermi level the density of states, per eV and atom and averaged over about 0.1 eV, is highest (7.88) at −0.60 eV. It stays above half of that from −0.72 to −0.48 eV. Within 1.5 eV of the Fermi level it is lowest (0.26) at +1.45 eV.", "The remaining notes are on the crystal's structure and ground state.", "The magnetic order is undecided, since the lowest states are too close to rank with confidence. DFT often gives a metal weak moments that the real one lacks, so this one's may not be real."]}, "run_times": {"this_property": ["Our DFT code, r²SCAN single point with density of states (5 atoms, 9×9×9 k-mesh, 17×17×17 k-mesh for the density of states, spin-polarised): 24 s on 16 vCPUs (AMD EPYC)."]}}